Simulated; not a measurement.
{"formula": "AuAsSe", "space_group": "Pca2_1", "property": "one free layer's structure and bands, and the energy to peel it off the crystal", "method": {"name": "r²SCAN+rVV10, with HSE06 for the gap that is marked so", "program": "dft", "known_error": "In our tests its exfoliation energies lay within the wide scatter of measurements for three crystals and 35% under the one measurement for a fourth, the gaps of 11 monolayers were on average a fifth narrower than tunnelling spectra give on a substrate (which itself narrows them), and the ionisation energies of three dichalcogenides were within 0.15 eV of the usual values on a substrate, so that with the narrow gaps their affinities came out 0.4 to 0.6 eV too large, while wide-gap BN's ionisation energy was 1.5 eV too small. Those tests were all without HSE06."}, "notes": ["Energies are for each Å² that the layer has in the crystal.", "X lies along the layer's a, and Y along its b.", "Here k is in the reciprocal vectors of the layer's cell.", "The layer's other figures leave out spin–orbit coupling.", "The layer was relaxed with about 14 Å of vacuum between its images, keeping its symmetry, and wasn't tested for distortions or unstable vibrations. Its cell is converged to about 0.3% by its stress, with any steps made between relaxations in fixed cells.", "The space group and the ground state are the bulk crystal's, as are the sizes of the errors in the later notes, though their warnings about the method hold for the layer too.", "The remaining notes are on the crystal's structure and ground state.", "The crystal lies 16 meV per atom above another structure of this formula, one from our own calculations in space group Pbca."], "caution": "Some of these results are doubtful; see the notes after them.", "values": {"exfoliation_energy_meV_per_Å2": 26.5, "exfoliation_energy_meV_per_atom": 153, "layer_band_gap_eV": 1.47, "layer_gap_is_direct": false, "layer_least_direct_gap_eV": 1.68, "layer_valence_top_at": "a point 0.8 of the way from Γ to Y", "layer_conduction_bottom_at": "a point near k = (0.27, 0.4)", "layer_band_gap_hse06_eV": 1.82, "layer_band_gap_with_spin_orbit_eV": 1.44, "layer_ionisation_energy_eV": 5.37, "layer_electron_affinity_eV": 3.89, "layer_magnetic_order": "none", "layer_thickness_between_outermost_nuclei_Å": 1.72, "layer_strain_when_freed_percent": {"least": -2.6, "greatest": -1.0}, "layer_spacing_in_the_crystal_Å": 4.04, "shortest_contact_between_layers_Å": 3.33}, "structure": {"free_layer": {"layer_group_in_its_standard_setting": "p2_111", "cell": {"a": 5.638, "b": 5.918, "gamma": 90.0}, "columns": ["element", "x", "y", "height_Å"], "atoms": [["Au", 0.0503, 0.7575, -0.002], ["Au", 0.5503, 0.2425, 0.002], ["As", 0.6502, 0.8626, -0.836], ["As", 0.1502, 0.1374, 0.836], ["Se", 0.9565, 0.3606, -0.859], ["Se", 0.4565, 0.6394, 0.859]], "relaxed_in": "r²SCAN+rVV10"}, "bulk_crystal": {"cell": {"a": 8.079, "b": 5.978, "c": 5.791}, "sites": [["Au", "4a", 0.0025, 0.2413, 0], ["As", "4a", 0.1003, 0.1348, 0.3932], ["Se", "4a", 0.0964, 0.6386, 0.1003]], "relaxed_in": "r²SCAN+rVV10", "starting_structure": "a calculated one from the Open Quantum Materials Database"}}, "ground_state": {"method": "r²SCAN+rVV10", "program": "dft", "energy_above_hull_meV_per_atom": 16, "magnetic_order": "none"}, "notes_on_the_results": {"notes": ["Where the edges lie is less sure than the gap, since other valleys may come close.", "In HSE06, by the DFT code, at the same positions and without spin–orbit coupling, the layer's gap is 1.82 eV, indirect by 0.22 eV. The crystal's gap in HSE06 is 0.72 eV.", "In the DFT code's r²SCAN+rVV10, the layer's gap is 1.44 eV with spin–orbit coupling and 1.47 eV without.", "The shortest contact between the crystal's layers is Au–As, which may be partly a chemical bond, unlike those in the van der Waals crystals of our tests.", "The remaining notes are on the crystal's structure and ground state.", "In r²SCAN+rVV10, a gap as narrow as this crystal's is often half the real one, or less."]}, "run_times": {"this_property": ["r²SCAN+rVV10 single point, 4 runs: from 11 s (6 atoms, 16 k-points, cell with vacuum) to 50 s (12 atoms, 180 k-points) on 4 vCPUs (AMD EPYC), summing to 95 s.", "r²SCAN+rVV10 single point, 9 runs (12 atoms, 180 k-points): 16 to 37 s each on 16 vCPUs (AMD EPYC), summing to 4.2 min.", "r²SCAN+rVV10 relaxation in a fixed cell, 5 runs (6 atoms, 36 k-points, cell with vacuum): from 13 s (5 steps) to 17 s (6 steps) on 16 vCPUs (AMD EPYC), summing to 73 s.", "r²SCAN+rVV10 single point with band energies, 4 runs (6 atoms, 16 k-points, cell with vacuum): from 13 s (bands at 49 k-points) to 16 s (bands at 58 k-points) on 16 vCPUs (AMD EPYC), summing to 57 s.", "r²SCAN+rVV10 single point with band energies, 4 runs (6 atoms, 16 k-points, cell with vacuum): from 23 s (bands at 10 k-points) to 30 s (bands at 30 k-points) on 4 vCPUs (AMD EPYC), summing to 1.8 min.", "HSE06 single point with band energies (6 atoms, 36 k-points, bands at 6 k-points): 47 s on 32 vCPUs (AMD EPYC).", "HSE06 single point with band energies (12 atoms, 64 k-points, bands at 6 k-points): 1.8 min on 16 vCPUs (AMD EPYC).", "r²SCAN+rVV10+SOC single point with band energies (6 atoms, 12 k-points, bands at 16 k-points, cell with vacuum): 22 s on 16 vCPUs (AMD EPYC).", "Together these used 2.9 vCPU-hours."]}}